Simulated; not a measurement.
{"formula": "K2GdF5", "space_group": "Pnma", "property": "altermagnetism and spin splitting", "method": {"name": "r²SCAN", "program": "dft", "known_error": "Its classing of a given order agreed with a second analysis for all 137 antiferromagnets in our tests, so it is as sure as the calculated order and structure."}, "notes": ["These values belong to the calculated collinear order, which may well not be the real one, and another order would have others.", "The remaining notes are on the crystal's structure and ground state.", "The gap of a halide in r²SCAN is typically 25 to 35% too narrow, by our tests.", "r²SCAN can choose the wrong magnetic order, or give one to a crystal that really has none."], "caution": "Some of these results are doubtful; see the notes after them.", "structure": {"cell": {"a": 10.749, "b": 7.357, "c": 6.59}, "sites": [["K", "8d", 0.1711, 0.0035, 0.0341], ["Gd", "4c", 0.0034, 0.25, 0.5665], ["F", "4c", 0.0111, 0.25, 0.9037], ["F", "4c", 0.17, 0.25, 0.3652], ["F", "4c", 0.303, 0.25, 0.8344], ["F", "8d", 0.079, 0.5343, 0.6493]], "relaxed_in": "r²SCAN", "starting_structure": "a calculated one from the Materials Project"}, "values": {"is_altermagnet": false, "largest_spin_moment_within_a_sphere_μB": 6.84, "best_other_order_less_best_altermagnet_meV_per_magnetic_atom": -0.2}, "ground_state": {"method": "r²SCAN", "program": "dft", "energy_above_hull_meV_per_atom": 0, "magnetic_order": "antiferromagnetic", "kind_of_order_is_decided_in_this_method": false}, "notes_on_the_results": {"notes": ["In the calculated order, spins are opposed in all of the Gd–Gd pairs at 3.78 Å. The real crystal's pattern can be another.", "It isn't an altermagnet, since an inversion takes one spin's atoms to the other's, which makes the two spins' bands the same at every k-point. Of the orders that were searched, the best altermagnet lies within 0.5 meV per Gd of it, which is too close to rank. That compares the best order of each sort on the structure and k-points of the search's rougher runs, and so leaves out what each gains by relaxing.", "The remaining notes are on the crystal's structure and ground state.", "The magnetic order is undecided, since the lowest states are too close to rank with confidence."]}}